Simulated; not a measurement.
{"formula": "NaCeTeS", "space_group": "R3m", "property": "magnetic ordering temperature, exchange couplings and magnons", "method": {"name": "r²SCAN+rVV10 fit to collinear orders' energies, with a classical Monte Carlo", "program": "The DFT code and UppASD 6.0.2", "known_error": "Our tests had too few crystals with such spins to give its error."}, "notes": ["These values belong to the calculated collinear order, which may well not be the real one, and another order would have others.", "The Curie–Weiss temperature is much rougher than an ordering temperature, and can have the wrong sign where couplings compete.", "With the same couplings, quantum spins S would have mean-field and Curie–Weiss temperatures (S + 1)/S times as large as these classical ones.", "The remaining notes are on the crystal's structure and ground state.", "r²SCAN leaves the 4f electron of trivalent Ce at the Fermi level, which can make an insulator a metal. A partly filled 4f shell has several states in r²SCAN, and a calculation can end in one that is up to 0.1 eV per atom above the lowest.", "r²SCAN+rVV10 can choose the wrong magnetic order, or give one to a crystal that really has none."], "caution": "Some of these results are doubtful; see the notes after them.", "values": {"neel_temperature_K": null}, "structure": {"cell": {"a": 4.353, "c": 20.991}, "sites": [["Na", "3a", 0, 0, 0], ["Ce", "3a", 0, 0, 0.4835], ["Te", "3a", 0, 0, 0.2427], ["S", "3a", 0, 0, 0.75]], "relaxed_in": "r²SCAN+rVV10", "starting_structure": "a calculated one from the Open Quantum Materials Database"}, "ground_state": {"method": "r²SCAN+rVV10", "program": "dft", "energy_above_hull_meV_per_atom": 29, "magnetic_order": "antiferromagnetic", "kind_of_order_is_decided_in_this_method": false}, "notes_on_the_results": {"notes": ["Because of the f moments of Ce, none of the figures below is given as a value.", "The couplings are from the energies of collinear orders, with the relaxed crystal held. 16 runs were made, in cells of up to 16 atoms, of which 1 is left out, for moments that changed their sizes or directions. The k-meshes have 40 to 100 points.", "They are fitted to E = −Σ J e·e over pairs of unit vectors, so a positive J favours parallel spins. There are 5 couplings, out to 8.7 Å, which take in those of longer bonds. The fit misses the energies by 0.00 meV per spin, where those energies span 0.64 meV per spin. The spins are Ce 1.0 μB, by the orders' net moments. Spin–orbit coupling is left out, and the functional describes the f moments of Ce badly, so what follows may be far from the truth. One of the orders lies 0.18 meV per spin below the calculated order.", "The chief couplings in meV, each with the first atom's number of such neighbours and how their spins lie: Ce–Ce −0.14 (6 at 4.35 Å, 67% opposed), +0.02 (6 at 7.43 Å, 33% opposed), +0.04 (6 at 7.54 Å, 67% opposed), −0.01 (6 at 8.62 Å, opposed), −0.03 (6 at 8.71 Å, parallel).", "All of one atom's couplings add up to: Ce +0.12 meV. In such a sum each counts as positive where it favours this order. In the model, parallel spins lie 0.41 meV per spin above this order, with the structure held.", "Cooled in UppASD, the model ends in a spiral or canted state, 0.31 meV per spin below this order. That gain is 83.9% of the cooled state's energy. In that state the Ce–Ce pairs at 4.35 Å that are parallel in this order have a mean cosine of −0.50, and the Ce–Ce pairs at 7.54 Å that are opposed in this order have a mean cosine of +1.00.", "In a classical Monte Carlo (UppASD) the cooled state orders at 1.5 K, against 2.9 K in mean field. That state isn't the collinear order that was calculated. In one direction its order has next to no stiffness, since its layers or chains are hardly coupled or since couplings cancel, and a lone layer or chain of such spins never quite orders. So the Monte Carlo's figure is only an estimate: the temperature at which the order spreads across the finite sample that was simulated, or across one of its layers. Whether and where the real crystal orders would depend on its anisotropy and on quantum fluctuations, which are left out. The Curie–Weiss temperature is −2.7 K for these classical spins.", "The remaining notes are on the crystal's structure and ground state.", "The magnetic order is undecided, since the lowest states are too close to rank with confidence.", "The gap depends on the order: in r²SCAN+rVV10 and on the same k-points, another state, with a net moment of 1.0 μB per formula unit, has a gap that is 0.09 eV narrower.", "Beside the open 4f shell of trivalent Ce, the gap in r²SCAN+rVV10 usually opens at the 4f levels, and one of this size was typically a third of HSE06's in our tests."]}, "run_times": {"this_property": ["r²SCAN+rVV10 single point, 6 runs (8 atoms, spin-polarised): from 86 s (100 k-points) to 4.1 min (80 k-points) on 4 vCPUs (Intel Xeon), summing to 15 min.", "r²SCAN+rVV10 single point, 10 runs (16 atoms, spin-polarised): from 43 s to 11 min (both of those: 48 k-points) on 16 vCPUs, summing to 31 min.", "r²SCAN+rVV10 single point, with its SCF unconverged (16 atoms, 48 k-points, spin-polarised): 2.4 min on 16 vCPUs (AMD EPYC).", "UppASD, classical Heisenberg Monte Carlo temperature scan with the model's ground state (2 spins and 30 couplings per cell, supercells of some thousands of spins): 78 s on 16 vCPUs (Intel Xeon).", "Together these used 10 vCPU-hours."]}}